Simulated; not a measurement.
{"material": "amorphous Si₁₆Se₇₃Te₁₁", "family": "selector and phase-change alloys", "design": {"base": "Se", "second": "Te", "second_percent": 11, "third": "Si", "third_percent": 16, "fourth": null, "fourth_percent": 0}, "nominal_atomic_percent": {"Se": 73.0, "Si": 16.0, "Te": 11.0}, "method": "One cell of this glass, which learned potentials quenched from the melt and DFT then relaxed. One cell's values scatter about the glass's. The melts were cooled under a load, which was chosen to bring six trial glasses near their measured densities. So fast a quench leaves more disorder than a real glass has, and the composition may really crystallise or unmix. VASP then calculated the cells in r²SCAN+rVV10 at one k-point, without spin. A cell counts as relaxed if no force is over 0.15 eV/Å. A learned potential proposes how the ions follow a strain or a field, and directions in which it slides are pinned. That can leave one cell's modulus a fifth too high. The moduli are Voigt's averages, an upper bound. Neighbours are counted within 0.4 Å of the sum of their covalent radii but not across four-membered rings, and their means are over the atoms. The mean bond length averages each kind of bond's median. The formation energy is from the elements' crystals and molecules, whose runs had their own cutoff and k-meshes, with no correction. The electrons' responses are plain r²SCAN's. The spectrum is of independent electrons on a finer mesh, with the empty bands raised by HSE06's shift. Tauc's line is fitted where α is 100,000 to 400,000 per cm. The index is at 1550 nm, from that spectrum alone. The index leaves out the defects' absorption, below the Tauc gap or under 0.25 eV in r²SCAN. A nearly gapless cell's index can be a fifth from the others'.", "check_against_measurements": {"summary": "Against measurements on chalcogenide films and glasses, this method's mean error, and its root-mean-square error in a change, were: density 3% low and 4% (32 cases, and 1 with no value); Young's modulus 14% low and 20% (32 cases); index 7% high and 11% (18 cases); dielectric constant κ 4% high and 24% (8 cases, and 2 with no value); Tauc gap 22% low and 29% (27 cases). Over amorphous materials of all sorts, they were 1% high and 2% for 50 bond lengths, and 1% high and 13% for 53 coordination numbers. Between like materials the Tauc gap did no better than predicting no change. There were too few cases to judge dielectric constant κ. No formation energy or thermal conductivity was compared.", "properties": {"density": {"bar": "met", "least_change_taken_as_resolved": "10%"}, "Young's modulus": {"bar": "missed, with an error in a change of 20%, against a bar of 13% and 44% for predicting no change", "least_change_taken_as_resolved": "22%"}, "refractive index": {"bar": "missed, with an error in a change of 11%, against a bar of 3.5% and 22% for predicting no change", "least_change_taken_as_resolved": "13%"}, "mean bond length": {"bar": "missed, with an error in a change of 2.7% among films, against a bar of 2% and 22% for predicting no change", "least_change_taken_as_resolved": "4%"}, "mean coordination number": {"bar": "missed, with an error in a change of 13% (15% among films), against a bar of 10% and 69% for predicting no change", "least_change_taken_as_resolved": "17%"}}, "failed": {"Tauc gap, between like materials": "an error in a change of 29%, against a bar of 9% and 24% for predicting no change"}}, "atoms_in_the_cell": {"Se": 73, "Si": 16, "Te": 11}, "density_g_per_cm3": 4.119, "youngs_modulus_gpa": 16.83, "mean_coordination": 2.32, "mean_bond_length_angstrom": 2.369, "formation_energy_ev_per_atom": -0.143, "refractive_index": 2.728, "tauc_gap_ev": 1.35, "bulk_modulus_gpa": 13.183, "shear_modulus_gpa": 6.537, "hse06_gap_between_levels_at_gamma_ev": 0.502, "failures": ["It gave no response to a field. Its ε∞ was very uneven or far too large, as a level in the gap can make it, and is left out."], "structure_from_the_learned_potential": {"cubic_cell_side_angstrom": 14.583, "positions_angstrom": {"Se": [[7.655, 3.744, 10.023], [1.3, 9.744, 14.14], [3.534, 0.937, 10.238], [13.307, 11.224, 3.34], [10.842, 5.368, 11.299], [13.192, 8.031, 13.315], [13.916, 1.781, 12.896], [9.628, 12.243, 3.678], [12.412, 13.174, 11.137], [0.246, 8.894, 6.059], [13.098, 11.072, 12.119], [4.067, 7.775, 11.257], [7.526, 6.565, 12.527], [8.009, 11.754, 13.86], [3.159, 3.158, 10.836], [0.819, 9.567, 10.099], [14.487, 14.049, 10.444], [12.159, 3.966, 0.485], [10.872, 0.46, 0.267], [6.858, 14.542, 9.028], [1.906, 3.888, 0.107], [9.816, 4.059, 3.417], [7.233, 6.243, 7.014], [13.506, 3.607, 9.463], [5.572, 2.763, 1.102], [12.846, 11.165, 7.842], [8.792, 2.974, 13.242], [7.417, 9.062, 9.864], [8.827, 0.43, 6.346], [10.902, 8.955, 5.752], [2.909, 0.647, 14.01], [10.438, 4.494, 7.583], [4.881, 1.245, 8.351], [8.342, 1.248, 3.12], [3.977, 9.261, 8.07], [6.342, 0.694, 0.06], [2.697, 6.907, 0.386], [2.892, 10.352, 4.368], [1.86, 12.186, 7.686], [1.626, 6.771, 2.491], [5.036, 5.443, 2.319], [1.503, 6.341, 8.887], [3.009, 5.943, 5.686], [6.967, 8.593, 1.07], [5.276, 12.234, 11.89], [6.512, 4.812, 4.062], [3.095, 11.706, 11.361], [10.697, 1.645, 10.227], [3.489, 9.084, 0.365], [11.929, 0.236, 4.105], [12.048, 4.163, 2.845], [14.414, 1.144, 1.725], [0.218, 12.451, 4.725], [5.602, 5.932, 8.713], [5.354, 0.575, 4.045], [4.59, 12.183, 1.639], [0.38, 13.995, 8.168], [9.459, 11.896, 12.048], [9.227, 6.486, 8.178], [7.294, 0.232, 11.31], [4.874, 3.554, 12.395], [6.211, 10.411, 13.241], [2.422, 3.135, 3.713], [12.411, 7.553, 8.794], [11.966, 12.985, 0.693], [14.233, 4.594, 5.802], [10.707, 7.018, 0.197], [7.023, 11.274, 9.107], [8.791, 11.271, 7.479], [2.274, 2.518, 7.478], [6.174, 12.204, 5.078], [14.223, 6.453, 11.898], [3.22, 14.153, 4.323]], "Si": [[0.996, 1.804, 14.455], [11.73, 12.848, 2.979], [8.639, 2.047, 11.155], [1.904, 3.894, 5.835], [14.417, 7.523, 9.898], [5.398, 8.079, 9.416], [8.664, 4.771, 11.797], [0.151, 11.122, 6.59], [12.749, 1.76, 0.285], [3.814, 2.749, 14.213], [2.584, 8.245, 9.576], [9.659, 14.456, 4.311], [12.78, 9.016, 7.071], [4.187, 12.135, 3.866], [3.057, 5.294, 3.522], [11.223, 3.832, 9.659]], "Te": [[1.672, 12.11, 13.468], [11.428, 7.875, 3.477], [10.946, 9.691, 12.37], [13.234, 2.693, 7.103], [10.06, 13.415, 7.887], [8.08, 6.449, 0.607], [6.639, 13.822, 2.156], [4.797, 8.796, 3.549], [8.7, 6.463, 3.723], [6.687, 9.668, 5.348], [10.875, 9.445, 0.859]]}}, "structure_relaxed_by_dft": {"cubic_cell_side_angstrom": 14.535, "positions_angstrom": {"Se": [[7.613, 3.736, 9.94], [1.196, 9.747, 14.467], [3.38, 0.968, 10.293], [13.393, 11.206, 3.105], [10.842, 5.368, 11.184], [13.33, 8.216, 13.622], [14.045, 1.89, 12.905], [9.696, 12.068, 3.792], [12.51, 13.288, 11.046], [0.405, 8.762, 6.103], [12.734, 11.084, 11.96], [4.058, 7.656, 11.363], [7.537, 6.72, 12.288], [8.017, 11.588, 13.716], [3.125, 3.185, 10.945], [0.797, 9.593, 10.333], [0.083, 14.032, 10.354], [12.331, 4.06, 0.63], [10.854, 0.693, 0.327], [6.669, 14.357, 9.188], [2.105, 3.808, 0.295], [9.595, 4.001, 3.276], [7.172, 6.336, 7.046], [13.456, 3.467, 9.314], [5.763, 2.662, 1.173], [12.748, 11.092, 7.547], [8.735, 3.153, 13.205], [7.309, 9.007, 9.848], [8.8, 0.188, 6.533], [11.084, 8.107, 5.767], [3.035, 0.561, 14.074], [10.423, 4.588, 7.52], [4.91, 1.262, 8.513], [8.423, 1.118, 3.322], [3.88, 9.179, 8.191], [6.577, 0.648, 0.124], [2.726, 6.847, 0.255], [2.692, 10.247, 3.986], [1.869, 12.101, 7.636], [1.566, 6.656, 2.306], [5.029, 5.367, 2.195], [1.383, 6.317, 9.119], [3.106, 6.082, 5.566], [6.722, 8.627, 0.938], [4.988, 12.555, 12.15], [6.461, 5.159, 4.109], [2.889, 11.804, 11.604], [10.62, 1.634, 10.221], [3.534, 9.061, 0.443], [11.981, 0.114, 4.201], [11.886, 4.001, 2.968], [14.428, 1.041, 1.744], [0.315, 12.348, 4.604], [5.469, 5.822, 8.637], [5.37, 0.414, 4.05], [4.824, 11.947, 1.539], [0.448, 13.962, 8.046], [9.078, 12.089, 11.625], [9.134, 6.5, 8.292], [7.196, 0.33, 11.433], [4.949, 3.514, 12.405], [6.042, 10.57, 13.042], [2.383, 3.161, 3.814], [12.358, 7.612, 8.935], [11.697, 13.039, 0.613], [14.2, 4.874, 5.779], [10.872, 7.641, 14.33], [6.982, 10.65, 8.129], [9.123, 10.984, 7.229], [2.265, 2.856, 7.6], [5.976, 11.923, 5.105], [14.124, 6.548, 12.192], [3.186, 14.03, 4.003]], "Si": [[1.147, 1.764, 14.5], [11.713, 12.786, 2.92], [8.588, 2.098, 11.165], [1.886, 4.09, 5.882], [14.303, 7.57, 10.13], [5.315, 7.924, 9.475], [8.638, 4.85, 11.65], [0.207, 11.026, 6.485], [12.828, 1.839, 0.317], [3.979, 2.652, 14.248], [2.507, 8.215, 9.759], [9.726, 14.259, 4.519], [12.872, 8.864, 7.061], [4.129, 11.974, 3.691], [3.05, 5.283, 3.447], [11.193, 3.795, 9.551]], "Te": [[1.341, 12.111, 13.655], [11.806, 7.515, 3.409], [10.589, 10.163, 10.948], [13.147, 2.85, 6.86], [9.948, 13.187, 8.222], [8.042, 6.626, 0.411], [6.775, 13.692, 2.219], [4.557, 8.593, 3.238], [8.702, 6.479, 3.543], [6.311, 9.371, 5.285], [10.79, 9.419, 1.54]]}}, "run_times": ["melt and quench on a learned NEP in LAMMPS, and an anneal on PET-MAD-S 1.6, 6 runs (100 atoms): 922 to 1,114 s each on 4 vCPUs (AMD EPYC).", "r²SCAN+rVV10 relaxation in VASP, 6 runs (100 atoms): 410 to 3,021 s each on 16 vCPUs (AMD EPYC, Intel Xeon).", "r²SCAN response to a field in VASP, 2 runs (100 atoms): 1,105 to 3,816 s each on 16 vCPUs (AMD EPYC, Intel Xeon).", "r²SCAN+rVV10 force constants in VASP, 2 runs (100 atoms): 635 to 672 s each on 16 vCPUs (Intel Xeon).", "r²SCAN+rVV10 elastic constants in VASP, 6 runs (100 atoms): 740 to 1,695 s each on 16 vCPUs (AMD EPYC, Intel Xeon).", "HSE06 levels in VASP, 4 runs (100 atoms): 160 to 184 s each on 16 vCPUs (AMD EPYC, Intel Xeon).", "r²SCAN optical spectrum in VASP, 4 runs (100 atoms): 499 to 811 s each on 16 vCPUs (AMD EPYC, Intel Xeon).", "r²SCAN response to a field in VASP, with no result, 2 runs: 83 to 91 s each on 16 vCPUs (AMD EPYC, Intel Xeon)."]}